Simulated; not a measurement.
{"formula": "Sr3Al3TaSi2O14", "space_group": "P321", "property": "Seebeck coefficient against doping and temperature", "of": {"carriers": "holes"}, "method": {"name": "Boltzmann equation at a constant relaxation time, on HSE06's bands with spin–orbit coupling, as our own script fitted them to its levels and r²SCAN's", "program": "The DFT code and BoltzTraP2 26.3.1"}, "notes": ["BoltzTraP2 interpolated the bands from 45 k-points that symmetry leaves distinct, and misses further points near the edges by about 2 meV.", "Each mass is that of one parabolic band with as many holes and the same conductivity or Seebeck coefficient.", "While one sign of carrier conducts, the coefficient depends on how the relaxation time changes with energy, and not on its length. The second set of values has scattering in proportion to the density of states, which in doped crystals missed measurements by more, nearly always falling short, and sometimes had the wrong sign.", "Doping only moves the Fermi level in the static crystal's bands, which is crude at 10²¹ per cm³. Phonon drag and polarons are left out, and whether the crystal can be so doped or so heated isn't calculated.", "The remaining notes are on the crystal's structure and ground state.", "In a wide-gap oxide of Ti, V, Nb, Ta, Mo or W, the gap in r²SCAN is typically 0 to 15% below the measured edge of absorption, by our tests."], "caution": "Some of these results are doubtful; see the notes after them.", "structure": {"cell": {"a": 8.234, "c": 5.006}, "sites": [["Sr", "3e", 0.4263, 0, 0], ["Al", "3f", 0.742, 0, 0.5], ["Ta", "1a", 0, 0, 0], ["Si", "2d", "1/3", "2/3", 0.4711], ["O", "2d", "1/3", "2/3", 0.79], ["O", "6g", 0.1032, 0.2231, 0.7638], ["O", "6g", 0.1651, 0.694, 0.3415]], "relaxed_in": "r²SCAN", "starting_structure": "a calculated one from the Materials Cloud three-dimensional crystals database, as copied in the data set Massive Atomic Diversity"}, "values": {"net_doping_per_cm3": [1e+18, 1e+19, 1e+20, 1e+21], "seebeck_coefficient_microvolt_per_K": {"300 K": [743, 545, 346, 144], "600 K": [781, 582, 383, 182], "900 K": [810, 612, 413, 214]}, "seebeck_coefficient_with_scattering_by_density_of_states_microvolt_per_K": {"300 K": [713, 514, 316, 123], "600 K": [772, 574, 376, 178], "900 K": [807, 609, 410, 213]}, "seebeck_coefficient_by_axis_microvolt_per_K": {"a": {"300 K": [726, 528, 329, 130], "600 K": [776, 578, 379, 180], "900 K": [829, 631, 433, 239]}, "c": {"300 K": [745, 546, 348, 146], "600 K": [781, 583, 384, 182], "900 K": [809, 610, 412, 212]}}, "conductivity_over_relaxation_time_1e18_per_ohm_m_s": {"300 K": [0.0077, 0.077, 0.76, 6.8], "600 K": [0.0049, 0.049, 0.48, 4.3], "900 K": [0.0035, 0.035, 0.35, 3.2]}, "conductivity_over_relaxation_time_by_axis_1e18_per_ohm_m_s": {"a": {"300 K": [0.00088, 0.0088, 0.086, 0.71], "600 K": [0.00051, 0.0051, 0.05, 0.44], "900 K": [0.00038, 0.0037, 0.037, 0.34]}, "c": {"300 K": [0.021, 0.21, 2.1, 19], "600 K": [0.014, 0.14, 1.4, 12], "900 K": [0.0098, 0.098, 0.97, 8.9]}}, "fermi_level_below_the_valence_band_top_eV": {"300 K": [-0.17, -0.11, -0.05, 0.02], "600 K": [-0.39, -0.28, -0.16, -0.03], "900 K": [-0.63, -0.45, -0.27, -0.08]}, "conductivity_mass_in_electron_masses": {"300 K": [3.7, 3.7, 3.7, 4.1], "600 K": [5.8, 5.8, 5.8, 6.5], "900 K": [8.0, 8.0, 8.1, 8.8]}, "seebeck_mass_in_electron_masses": {"300 K": [6.9, 6.9, 6.8, 5.8], "600 K": [4.6, 4.6, 4.6, 4.1], "900 K": [3.9, 3.9, 3.8, 3.6]}, "highest_power_factor_over_relaxation_time_1e10_W_per_m_K2_s": {"300 K": 16, "600 K": 14, "900 K": 15}, "doping_at_that_power_factor_per_cm3": {"300 K": 6e+20, "600 K": 8e+20, "900 K": 1e+21}, "seebeck_coefficient_at_that_power_factor_microvolt_per_K": {"300 K": 189, "600 K": 199, "900 K": 214}, "gap_of_these_bands_eV": 6.38}, "ground_state": {"method": "r²SCAN", "program": "dft", "energy_above_hull_meV_per_atom": 0, "magnetic_order": "none"}, "notes_on_the_results": {"notes": ["The bands are r²SCAN's, corrected by a fit to HSE06's own levels at 36 k-points. Near the edges the fit misses a point that is left out of it by about 2 meV, on average.", "The bands have a gap of 6.38 eV, against a gap of 5.23 eV in r²SCAN with spin–orbit coupling.", "Within 0.3 eV of their top, the valence bands have maxima at K (one valley), at a point near k = (0, 0, 0.33) (2 valleys, 0.01 eV lower), at A (one valley, 0.15 eV lower), at a point near k = (0, 0.15, 0.15) (2 valleys, 0.17 eV lower) and further off at other points. Here k is in the reciprocal axes of the conventional cell. Valleys with a barrier of under 15 meV between them count as one.", "The values without an axis are for grains of all orientations side by side. It can conduct under 5% as well in the plane of a and b as it does at best, so the coefficient there is of little use.", "The highest power factor is sought among the dopings of 10¹⁷ to 10²¹ per cm³ that give the coefficient the carriers' own sign, and leave the Fermi level within 0.5 eV of the gap. At 900 K it is still rising at one of those limits."], "on_the_method": {"known_error": "In our only tests with gaps over 1 eV in r²SCAN, on three oxides and TiCoSb, whose gaps reach 2.2 eV, it fell short of all 14 measured coefficients, typically by a third."}}, "run_times": {"this_property": ["r²SCAN+SOC single point with band energies, 3 runs (23 atoms, 36 k-points): from 24 s (bands at 6 k-points) to 67 s (bands at 58 k-points) on 16 vCPUs (AMD EPYC), summing to 2.1 min.", "Gaussian-process model of a hybrid's correction to the bands, 3 runs: 2 s each on 4 vCPUs (AMD EPYC), summing to 6 s.", "HSE06+SOC single point with band energies, 2 runs (23 atoms, 16 k-points, light settings): 5.7 min (bands at 12 k-points) and 8.1 min (bands at 18 k-points) on 16 vCPUs (AMD EPYC).", "BoltzTraP2, band interpolation and Boltzmann transport (23 atoms, 34 bands, 45 irreducible k-points): 8 s on 4 vCPUs (AMD EPYC).", "BoltzTraP2, band interpolation and search for valleys (23 atoms, 34 bands, 45 irreducible k-points): 3 s on 4 vCPUs (AMD EPYC).", "Together these used 4.3 vCPU-hours."]}}